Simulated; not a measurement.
{"formula": "Pt6Sn2B", "space_group": "C2/m", "property": "electric field gradients and quadrupole couplings", "method": {"name": "r²SCAN", "program": "dft", "known_error": "These runs use's own PAW data, which differ from the ground state's."}, "notes": ["The gradients are for atoms at rest. Vzz is the tensor's principal value of largest size. A coupling is the size of eQVzz/h, for the isotope's tabulated quadrupole moment Q (Stone, IAEA, INDC(NDS)-0833, 2021). A site's number counts its element's sites in the structure's order.", "Spin–orbit coupling is left out, which can move the gradients at and beside Pt and Sn. In our tests it moved some heavy elements' by next to nothing, and Bi's in Bi₂Se₃ by over half."], "caution": "Some of these results are doubtful; see the notes after them.", "values": {"sites": {"Pt1": {"Vzz_1e21_V_per_m2": -17.5, "asymmetry": 0.49, "Vzz_axis": "at 26° to its shortest bond (to B)"}, "Pt2": {"Vzz_1e21_V_per_m2": -18.2, "asymmetry": 0.28, "Vzz_axis": "at 38° to its shortest bond (to B)"}, "Sn": {"Vzz_1e21_V_per_m2": 5.74, "asymmetry": 0.7}, "B": {"Vzz_1e21_V_per_m2": 1.91, "asymmetry": 0.17, "isotope": "11B", "quadrupole_coupling_size_MHz": 1.87, "highest_NQR_line_MHz": 0.94}}}, "structure": {"cell": {"a": 9.681, "b": 5.592, "c": 5.825, "beta": 113.22}, "sites": [["Pt", "4i", 0.2786, 0, 0.2415], ["Pt", "8j", 0.0371, 0.2533, 0.2788], ["Sn", "4i", 0.2207, 0, 0.7362], ["B", "2a", 0, 0, 0]], "relaxed_in": "r²SCAN", "starting_structure": "a calculated one from the Alexandria database"}, "ground_state": {"method": "r²SCAN", "program": "dft", "energy_above_hull_meV_per_atom": 79, "magnetic_order": "none"}, "notes_on_the_results": {"notes": ["By Löwdin's projections in the DFT code, Pt1's d orbitals hold 9.08 electrons, and dxy + dx²−y² − (dxz + dyz)/2 − dz² is +0.08, with z along the axis of Vzz; Pt2's d orbitals hold 8.98 electrons, and dxy + dx²−y² − (dxz + dyz)/2 − dz² is +0.13, with z along the axis of Vzz. These counts move charge from anions to cations, so they compare only between sites with like neighbours, and to about 0.03 electron. A positive imbalance makes Vzz more positive, but uneven p orbitals, which aren't counted, often outweigh it.", "The gradient at Pt1 and Pt2 is what is left of large parts that cancel.", "At Sn and B, a coarser mesh of k-points may change the gradient by up to a quarter, or by 0.04 × 10²¹ V/m² where it is small.", "We haven't compared a gradient at Pt1 and Pt2 with measurement, so the known error doesn't cover it."]}, "run_times": {"this_property": ["r²SCAN single point with electric field gradients (9 atoms, 2,800 k-points): 77 s on 16 vCPUs (Intel Xeon).", "r²SCAN single point with electric field gradients on a coarser k-mesh as a check (9 atoms, 1,296 k-points): 2.6 min on 4 vCPUs (Intel Xeon).", "r²SCAN single point (9 atoms, 675 k-points): 13 s on 16 vCPUs (AMD EPYC).", "Together these used 35 vCPU-minutes."]}}